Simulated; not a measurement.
{"property": "capture of carriers at a defect's level", "host": "4H-SiC", "formula": "SiC", "space_group": "P6_3mc", "defect": "N on a site of C next to N on a site of C", "symbol": "N_C–N_C", "level": "(+1/0)", "lies_on": "the hexagonal site of C and the quasi-cubic site of C", "series": ["Capture at the levels of N_C–N_C in 4H-SiC", "Capture at the (+1/0) level of N_C in 4H-SiC, alone and with a neighbouring defect"], "method": "Every value is calculated by DFT, and not measured, in our plane-wave PAW DFT code. Each is under its method's name: the screened hybrid HSE06; DD-r²SCAN, which is r²SCAN with a share of 1/ε∞ = 0.151 of unscreened exact exchange; the middle-range hybrid HISS; or plain r²SCAN, whose gap is too narrow. The cell has 160 sites, on r²SCAN's lattice, with a shifted 2×2×2 k-mesh and smooth cutoffs centred on 480 eV (HSE06 and HISS) and 510 eV (DD-r²SCAN and r²SCAN). Each charge's start came from a search of many sites, shapes and spins in r²SCAN and HSE06, on an earlier build. HSE06 relaxed those starts. To find two states that a downhill path joins, one charge's structure is then given the other charge and relaxed. Each method relaxed both states at those spins, and followed each along the line through the minima, with closed shells kept unpolarised. Lower electronic states were searched for at both minima's structures, and not at the other points. The points take a looser SCF tolerance than the default, which moved a test's energy by under 0.2 meV. Where the carrier leaves its orbital on the defect, the difference of the two curves is extended as a straight line. Levels have Kumagai and Oba's correction (Phys. Rev. B 89, 195205), and count from that method's own band edges. The ions beyond the cell are added, as a second vibration that a point charge displaces, to the relaxation energies, Huang–Rhys factors, light, barriers and cross-sections. Cross-sections follow Alkauskas, Yan and Van de Walle (Phys. Rev. B 90, 075202), on each method's anharmonic curves. All take HSE06's electron–phonon coupling with the bands within 26 meV of the edge, uncorrected for the cell's charge, and a point charge's Sommerfeld factor at HSE06's harmonic mean mass. That analysis is by our own code. There is no spin–orbit coupling, dispersion term, vibrational entropy or narrowing of the gap by vibrations.", "lab_check": {"result": "This kind missed most of the marks that were set before it was compared with measurements. Only its levels passed. The figures are HSE06's, mostly for Si, Ge and GaN, and no gate oxide or silicon nitride was checked.", "levels": "Passed in HSE06 and DD-r²SCAN, and missed in the other two. 55 of 57 were found, and missed by 0.13 eV on average (10% of the gap), and by up to 0.67. DD-r²SCAN's missed by 0.13, HISS's by 0.18 and r²SCAN's by 0.28. Differences within a host missed by 0.14 eV, which is 90% of their mean size, though those over 0.2 eV had the right sign in 93% of pairs. The only three in oxides (Ga₂O₃ and ZnO) were all about 0.4 eV too shallow (34 to 71% of their depth). HSE06's gaps of GaN and AlN are 8% too narrow, and the other hybrids' 5 to 16% too wide. Oxides' gaps may be further off.", "relaxation_energies": "Missed. 20 were too large by 0.17 eV on average (53% of the measured mean), as an offset and not a factor, and the other hybrids' were larger still. In GaN about 0.07 eV of that comes from how the measured ones are defined. Changes within a host were good to 28%, and those over 0.1 eV had the right sign in 96% of pairs. Ten phonon energies were 37% too low, largely as they leave out the ions beyond the cell.", "light": "Missed. All 16 energies were too low, by 0.45 eV on average (17%; DD-r²SCAN's missed by 12% and HISS's by 11%) and by up to 1.3 in ZnO, though changes over 0.2 eV within a host all had the right sign. Ten widths in GaN were within 11% on average, but their order was unreliable.", "cross_sections": "Missed badly. 30 of 44 got a value. The 16 that release under three times their relaxation energy were off by a median factor of 10, and by up to 10⁵. The other 14 were off by a median factor of about 6,000, and by up to 10¹⁰ or more, nearly all too low, as were all 7 at attractive centres.", "barriers": "Missed. The cross-sections' own had a value for only 11, which missed by 0.02 eV on average, or as much as their size. Of the 16 classical barriers on the curves, 8 were under 0.1 eV, and the rest were 0.12 to 2.3 eV. So a high barrier or a small cross-section here doesn't show that the real capture is slow."}, "known_error": "A random sample, of 69 levels of 25 defects, was repeated in HSE06 in a cell about twice as large, at one k-point. In gaps over 2 eV the levels moved by 0.3% of the gap on average, the relaxation energies by 1.5% of their mean and the barriers by 5% of theirs. In narrower gaps those were 1.3%, 7% and 27%, the last mostly in a few cases. Cross-sections typically moved under twofold, but at worst by over 10⁵ (in Ge). By the later, fuller set of those repeats, about one in nine distances between the minima, and one in seven Huang–Rhys factors, moved by 10% or more. Searching 26 crossings in all coordinates changed their barriers by about 20% of their mean, and lowered 5 by over 0.1 eV. In a small cell, VASP's HSE06 repeated 172 sums of the two relaxation energies to 0.3% of their mean in the wider gaps, and to 0.5% in the narrower. In one more it ended in another electronic state, and was 55% higher. A barrier that rests on an extended curve is rough. Searching 61 defects again, with three times the random moves, found a lower state at 7 of their 183 stable charges (4%).", "definitions": "Q is the mass-weighted distance along the straight line from the higher charge's minimum (x = 0) to the lower's (x = 1). A charge's relaxation energy is its energy at the other's structure above its own minimum. Its phonon energy is from the cell's curvature along Q about that minimum, and its Huang–Rhys factor counts the phonons in its relaxation. A barrier on the curves is the least classical energy at which the two states meet, with the carrier at its band's edge. Tunnelling or a crossing off the line can make a real activation energy far lower, and a repulsive centre's field adds to it. Marcus's is (released − λ)²/4λ, for the mean relaxation energy λ, where the two are within twofold. A capture is inverted if it releases more than the final charge's relaxation energy. Light's energies are vertical ones, between the level and that band's edge. They're given where they lie in the gap and both charges keep the carrier on the defect, and don't show that it glows. A width is at half height, for a Gaussian. It takes one vibration along the line for all those in the cell, and so is narrower than they would give wherever soft and stiff ones both take part. A cross-section is for direct capture by many phonons alone, into one final structure, and is the coefficient over √(3kT/m), with the density-of-states mass. It leaves out capture through excited or hydrogen-like states, other vibrations, Auger capture and light, so a real one can be far larger. The carrier is taken to be in its band, though many oxides trap holes by themselves. A host's atom between the sites, with an empty site beside it, has sometimes just swung aside by about 1 Å, with its bonds whole. A small v is a vacancy.", "notes_with_values_in_HSE06_unless_they_name_another_method": ["Some of these results are doubtful; see the notes after them."], "band_gap_eV": {"HSE06": 3.14, "DD-r²SCAN": 3.5, "HISS": 3.68, "r²SCAN": 2.61}, "level_above_valence_band_eV": {"HSE06": 2.8, "DD-r²SCAN": 2.81, "HISS": 2.98}, "distance_between_the_minima_u½Å": {"HSE06": 3.98, "DD-r²SCAN": 4.04, "HISS": 4.16}, "longest_move_of_an_atom_Å": {"HSE06": 0.66, "DD-r²SCAN": 0.67, "HISS": 0.68}, "part_of_each_relaxation_energy_from_ions_beyond_the_cell_eV": 0.09, "states": [{"charge": 1, "net_spin_μB": 1, "structure_in_HSE06": "One N lies on a 4-fold site of C, with 4 Si at 1.88 to 1.95 Å. One N lies on a 4-fold site of C, with 4 Si at 1.87 to 1.93 Å. Those two atoms are 3.02 Å apart.", "relaxation_energy_eV": {"HSE06": 1.29, "DD-r²SCAN": 1.16, "HISS": 1.24}, "phonon_energy_meV": {"HSE06": 57}, "Huang_Rhys_factor": {"HSE06": 22.0}}, {"charge": 0, "net_spin_μB": 0, "structure_in_HSE06": "One N lies on a 4-fold site of C, with 4 Si at 1.82 to 2.02 Å. One N lies on a 4-fold site of C, with 3 Si at 1.79 to 1.80 Å. Those two atoms are 3.23 Å apart. Of the host's other atoms, these have drawn together: Si–Si from 3.08 to 2.40 Å and Si–Si from 3.08 to 2.58 Å.", "relaxation_is_a_rough_one_from_an_extended_curve_in": "HSE06", "relaxation_energy_eV": {"HSE06": 0.59}, "phonon_energy_meV": {"HSE06": 48}, "Huang_Rhys_factor": {"HSE06": 11.0}}], "electron_capture": {"reaction": "N_C–N_C(+1) + e⁻ → N_C–N_C(0)", "centre": "attractive", "energy_released_eV": {"HSE06": 0.35, "DD-r²SCAN": 0.7, "HISS": 0.7}, "barrier_rests_on_an_extended_curve_in": "HSE06", "barrier_on_the_curves_eV": {"HSE06": "0.2 to 0.3, by where the extension begins"}, "absorbed_light_that_frees_the_carrier_eV": {"HSE06": 1.63, "DD-r²SCAN": 1.85, "HISS": 1.95}, "no_cross_section": "The curves give none."}, "hole_capture": {"reaction": "N_C–N_C(0) + h⁺ → N_C–N_C(+1)", "centre": "neutral", "energy_released_eV": {"HSE06": 2.8, "DD-r²SCAN": 2.81, "HISS": 2.98}, "emitted_light_eV": {"HSE06": 1.51, "DD-r²SCAN": 1.65, "HISS": 1.74}, "its_width_at_0_K_eV": {"HSE06": 0.49}, "direct_multiphonon_cross_section_at_300_K_cm²": {"HSE06": 5.9e-23}, "in_HSE06": {"coupling_eV_per_u½Å": 0.012, "coupling_taken_at": "N_C–N_C(0)", "Sommerfeld_factor_at_300_K": 1.0, "coefficient_at_300_K_cm³_per_s": 5.4e-16, "cross_section_cm²": {"150 K": 2.5e-23, "450 K": 2.2e-22}, "its_activation_energy_near_300_K_eV": 0.06}}, "agreement_between_methods": {"the_level_lies": {"in the gap's upper half": "HSE06, DD-r²SCAN and HISS"}}, "atoms_in_HSE06": {"orbital_that_takes_the_carrier": "By Löwdin's projections at x = 0.5 and one k-point, which can make like atoms differ, it has 23% on Si1 (mostly p) and 8% on Si7 (mostly p), and 12% on the half of the atoms that is furthest from the defect.", "bonds_and_near_distances_that_change_most_Å_from_+1_to_0": ["Si1–N2 1.873 → 2.759", "Si7–Si1 3.110 → 2.400", "Si1–Si9 3.066 → 2.581", "Si1–Si8 3.063 → 2.586", "Si6–N2 1.935 → 1.803", "Si7–C3 1.875 → 1.994"], "columns": "atom | place at x = 0, in Å from the defect's middle | move to x = 1, in Å | moments at x = 0 and 1, in μB | Bader charges likewise", "nearest_atoms": ["N1 | 0.00 0.87 1.24 | 0.00 -0.13 0.12 | 0.03 0.00 | -2.37 -2.39", "N2 | 0.00 -0.87 -1.24 | 0.00 -0.22 -0.08 | 0.01 0.00 | -2.38 -2.34", "Si1 | 0.00 0.91 -0.64 | 0.00 0.59 0.29 | 0.04 0.00 | 2.93 1.88", "Si2 | -1.55 -1.79 -0.62 | 0.04 -0.01 -0.04 | 0.02 0.00 | 2.89 2.93", "Si3 | 1.55 -1.79 -0.62 | -0.05 0.00 -0.04 | 0.02 0.00 | 2.89 2.93", "Si4 | -1.56 -0.01 1.91 | 0.02 -0.04 0.00 | 0.04 0.00 | 2.87 2.91", "Si5 | 1.57 -0.01 1.90 | -0.03 -0.03 0.00 | 0.04 0.00 | 2.87 2.91", "Si6 | 0.00 -0.88 -3.17 | 0.00 -0.04 0.06 | 0.01 0.00 | 2.88 2.92", "Si7 | 0.00 2.70 1.90 | 0.00 0.03 -0.19 | 0.04 0.00 | 2.85 2.67", "C1 | 1.53 3.54 1.26 | 0.07 0.07 0.03 | 0.01 0.00 | -2.88 -2.89", "C2 | -1.54 3.54 1.26 | -0.07 0.07 0.03 | 0.01 0.00 | -2.88 -2.89", "C3 | 0.00 2.65 3.77 | 0.00 0.00 -0.07 | 0.00 0.00 | -2.85 -2.81", "Si8 | 1.54 3.55 -0.63 | -0.01 0.01 0.03 | 0.01 0.00 | 2.86 2.85", "Si9 | -1.54 3.56 -0.62 | 0.01 0.01 0.03 | 0.02 0.00 | 2.86 2.85"]}, "curves_in_HSE06": {"columns": "x | Q in u½Å | the cell's energy in eV above its own minimum, of N_C–N_C(+1) | of N_C–N_C(0). Brackets mark a point that the curve leaves out, as one charge's electrons are changing their state there or before it, and a dash one that wasn't obtained.", "points": ["-0.46 | -1.83 | 2.672 | (2.975)", "-0.36 | -1.45 | 1.441 | (1.750)", "-0.26 | -1.02 | 0.607 | (0.922)", "-0.22 | -0.88 | 0.431 | (0.749)", "0.00 | 0.00 | 0.000 | (0.329)", "0.17 | 0.66 | 0.122 | (0.461)", "0.33 | 1.33 | 0.238 | 0.572", "0.50 | 1.99 | 0.329 | 0.501", "0.67 | 2.66 | 0.475 | 0.310", "0.83 | 3.32 | 0.743 | 0.100", "1.00 | 3.98 | 1.198 | 0.000", "1.21 | 4.82 | 2.136 | 0.237", "1.32 | 5.28 | 2.870 | 0.626", "1.47 | 5.84 | 4.026 | 1.427", "1.60 | 6.39 | 5.480 | 2.631"]}, "host_crystal": {"primitive_cell_Å": ["3.0779 0.0000 0.0000", "-1.5390 2.6655 0.0000", "0.0000 0.0000 10.0772"], "supercell_matrix": [[0, 4, 0], [2, -1, -1], [-5, -2, 0]], "nearest_image_Å": 12.3, "means_over_directions_in_r²SCAN": {"optical_permittivity": 6.64, "static_permittivity": 10.0, "mean_longitudinal_optical_phonon_meV": 121}, "masses_of_one_band_and_valley_in_HSE06": {"electron": {"density_of_states": 0.35, "harmonic_mean": 0.34}, "hole": {"density_of_states": 1.6, "harmonic_mean": 0.68}}}, "notes_on_the_results": {"notes_with_values_in_HSE06_unless_they_name_another_method": ["N_C–N_C(+1) is never the lowest charge (a negative U), by at least 0.04 eV: +2 and 0 are equal at 2.83 eV from the valence band's edge, though their lowest states and its own aren't all on one kind of site.", "At its own structure N_C–N_C(+1) has a lower electronic state than the one whose values are given: by 0.02 eV in HSE06 (net spin 0.5 μB).", "In the search for starts this pair at +1 lay above its separated parts at every Fermi level, so there it isn't bound, and would last only while they can't move.", "In HSE06 an atom moves by over 0.6 Å, so one straight vibration describes the change only roughly.", "In DD-r²SCAN and HISS the two states didn't keep one localised orbital and their own minima along the line, so there are no curves.", "In r²SCAN a carrier spread over the cell on relaxing, so there are no values."]}, "run_times": ["HSE06 relaxation and search for lower electronic states in our DFT code, 3 runs (160 atoms): 25 to 39 s each on one H100.", "HSE06 in our DFT code: both charges' relaxations, the points of both curves, and the searches for lower electronic states (160 atoms): 227 s on one H100.", "HSE06 relaxation of the perfect supercell, and band edges in the primitive cell, in our DFT code (160 atoms): 14 s on one H200.", "HSE06 electron–phonon couplings with the band edges in our DFT code (160 atoms): 55 s on one H100.", "DD-r²SCAN in our DFT code: both charges' relaxations, the points of both curves, and the searches for lower electronic states (160 atoms): 276 s on one H100.", "DD-r²SCAN relaxation of the perfect supercell, and band edges in the primitive cell, in our DFT code (160 atoms): 15 s on one H200.", "HISS in our DFT code: both charges' relaxations, the points of both curves, and the searches for lower electronic states (160 atoms): 377 s on one H100.", "HISS relaxation of the perfect supercell, and band edges in the primitive cell, in our DFT code (160 atoms): 38 s on one H200.", "r²SCAN in our DFT code: both charges' relaxations, the points of both curves, and the searches for lower electronic states (160 atoms): 1,519 s on 32 vCPUs (AMD EPYC 9755).", "r²SCAN relaxation of the perfect supercell, and band edges in the primitive cell, in our DFT code (160 atoms): 17 s on 32 vCPUs (AMD EPYC)."]}